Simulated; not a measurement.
{"formula": "Ca(HSeO3)2·H2O", "space_group": "P-1", "property": "infrared spectrum", "method": {"name": "r²SCAN, from the harmonic vibrations at Γ and the Born charges", "program": "dft", "known_error": "In our tests of r²SCAN on 200 measured infrared and Raman lines of 41 crystals, half of the frequencies were within 1.6% and nine in ten within 7%, soft ones worst, but no intensity was compared with a measurement."}, "notes": ["By symmetry, the optical modes are 42Ag, seen in Raman spectra alone; and 39Au, seen in infrared spectra alone.", "Only a few kinds of bond are examined in naming a mode's motion, so it may also stretch others.", "The lines are at their harmonic, transverse frequencies. Stability away from Γ wasn't calculated. Intensities are areas, averaged over directions and for a mole of the formula as it's written. A relative one has the largest as 100, and is null where symmetry forbids the line. Only the main shares of the kinetic energy are given.", "The remaining notes are on the crystal's structure and ground state.", "The gap in r²SCAN is typically 20 to 30% too narrow, by our tests."], "caution": "Some of these results are doubtful; see the notes after them.", "structure": {"cell": {"a": 6.736, "b": 6.946, "c": 7.387, "alpha": 71.78, "beta": 89.44, "gamma": 88.43}, "sites": [["Ca", "2i", 0.1213, 0.2724, 0.4255], ["H", "2i", 0.0139, 0.0438, 0.1546], ["H", "2i", 0.2937, 0.7116, 0.0133], ["H", "2i", 0.3266, 0.9308, 0.8831], ["H", "2i", 0.4658, 0.7404, 0.763], ["Se", "2i", 0.1364, 0.3204, 0.9001], ["Se", "2i", 0.3438, 0.7529, 0.4617], ["O", "2i", 0.0938, 0.579, 0.1493], ["O", "2i", 0.1076, 0.1573, 0.1414], ["O", "2i", 0.1442, 0.1429, 0.7859], ["O", "2i", 0.1904, 0.9155, 0.5214], ["O", "2i", 0.2079, 0.5442, 0.543], ["O", "2i", 0.3953, 0.7989, 0.9346], ["O", "2i", 0.4731, 0.2894, 0.3549]], "relaxed_in": "r²SCAN", "starting_structure": "a calculated one from the Materials Project"}, "values": {"infrared_active_lines": 39, "strongest_line_cm-1": 2449, "its_intensity_km_per_mol": 3884, "total_intensity_km_per_mol": 13918, "highest_polar_longitudinal_frequency_cm-1": 3493, "lines": [{"frequency_cm-1": 72, "symmetry": "Ag", "relative_intensity": null, "raman_active": true, "kinetic_energy": "Se 61%, O 37%", "motion": "shifts HSeO₃ groups"}, {"frequency_cm-1": 77, "symmetry": "Au", "relative_intensity": 0, "raman_active": false, "kinetic_energy": "Se 58%, O 34%", "motion": "shifts HSeO₃ groups"}, {"frequency_cm-1": 83, "symmetry": "Ag", "relative_intensity": null, "raman_active": true, "kinetic_energy": "Se 56%, O 41%", "motion": "shifts HSeO₃ groups"}, {"frequency_cm-1": 91, "symmetry": "Ag", "relative_intensity": null, "raman_active": true, "kinetic_energy": "Se 62%, O 34%", "motion": "shifts HSeO₃ groups"}, {"frequency_cm-1": 95, "symmetry": "Au", "relative_intensity": 0, "raman_active": false, "kinetic_energy": "Se 57%, O 39%", "motion": "shifts HSeO₃ groups"}, {"frequency_cm-1": 99, "symmetry": "Au", "relative_intensity": 0, "raman_active": false, "kinetic_energy": "Se 48%, O 44%", "motion": "shifts HSeO₃ groups"}, {"frequency_cm-1": 102, "symmetry": "Ag", "relative_intensity": null, "raman_active": true, "kinetic_energy": "O 71%, Se 23%", "motion": "turns HSeO₃ groups"}, {"frequency_cm-1": 112, "symmetry": "Ag", "relative_intensity": null, "raman_active": true, "kinetic_energy": "O 44%, Se 41%"}, {"frequency_cm-1": 118, "symmetry": "Ag", "relative_intensity": null, "raman_active": true, "kinetic_energy": "O 51%, Se 39%"}, {"frequency_cm-1": 126, "symmetry": "Au", "relative_intensity": 0, "raman_active": false, "kinetic_energy": "O 79%, Se 16%"}, {"frequency_cm-1": 131, "symmetry": "Ag", "relative_intensity": null, "raman_active": true, "kinetic_energy": "Se 45%, O 39%", "motion": "shifts HSeO₃ groups"}, {"frequency_cm-1": 139, "symmetry": "Ag", "relative_intensity": null, "raman_active": true, "kinetic_energy": "O 63%, Se 30%"}, {"frequency_cm-1": 146, "symmetry": "Au", "relative_intensity": 0, "raman_active": false, "kinetic_energy": "O 90%", "motion": "turns HSeO₃ groups"}, {"frequency_cm-1": 152, "symmetry": "Ag", "relative_intensity": null, "raman_active": true, "kinetic_energy": "O 68%, Se 27%"}, {"frequency_cm-1": 153, "symmetry": "Au", "relative_intensity": 0, "raman_active": false, "kinetic_energy": "O 87%"}, {"frequency_cm-1": 168, "symmetry": "Au", "relative_intensity": 0, "raman_active": false, "kinetic_energy": "O 79%, Se 15%"}, {"frequency_cm-1": 170, "symmetry": "Au", "relative_intensity": 1, "raman_active": false, "kinetic_energy": "O 77%"}, {"frequency_cm-1": 170, "symmetry": "Ag", "relative_intensity": null, "raman_active": true, "kinetic_energy": "O 79%"}, {"frequency_cm-1": 181, "symmetry": "Ag", "relative_intensity": null, "raman_active": true, "kinetic_energy": "O 53%, Ca 40%"}, {"frequency_cm-1": 182, "symmetry": "Au", "relative_intensity": 2, "raman_active": false, "kinetic_energy": "O 67%, Ca 21%", "motion": "turns HSeO₃ groups"}, {"frequency_cm-1": 190, "symmetry": "Ag", "relative_intensity": null, "raman_active": true, "kinetic_energy": "O 43%, Ca 40%, Se 15%"}, {"frequency_cm-1": 203, "symmetry": "Au", "relative_intensity": 2, "raman_active": false, "kinetic_energy": "O 54%, Ca 26%, Se 18%"}, {"frequency_cm-1": 206, "symmetry": "Ag", "relative_intensity": null, "raman_active": true, "kinetic_energy": "O 59%, Ca 33%"}, {"frequency_cm-1": 210, "symmetry": "Au", "relative_intensity": 2, "raman_active": false, "kinetic_energy": "Ca 57%, O 25%, Se 18%"}, {"frequency_cm-1": 216, "symmetry": "Ag", "relative_intensity": null, "raman_active": true, "kinetic_energy": "O 58%, Ca 34%"}, {"frequency_cm-1": 222, "symmetry": "Ag", "relative_intensity": null, "raman_active": true, "kinetic_energy": "O 82%", "motion": "turns HSeO₃ groups"}, {"frequency_cm-1": 225, "symmetry": "Au", "relative_intensity": 7, "raman_active": false, "kinetic_energy": "Ca 53%, O 44%"}, {"frequency_cm-1": 243, "symmetry": "Ag", "relative_intensity": null, "raman_active": true, "kinetic_energy": "O 53%, Ca 45%"}, {"frequency_cm-1": 253, "symmetry": "Au", "relative_intensity": 4, "raman_active": false, "kinetic_energy": "Ca 58%, O 34%"}, {"frequency_cm-1": 258, "symmetry": "Ag", "relative_intensity": null, "raman_active": true, "kinetic_energy": "O 64%, Ca 29%"}, {"frequency_cm-1": 287, "symmetry": "Au", "relative_intensity": 6, "raman_active": false, "kinetic_energy": "O 83%"}, {"frequency_cm-1": 291, "symmetry": "Au", "relative_intensity": 3, "raman_active": false, "kinetic_energy": "O 84%", "motion": "turns HSeO₃ groups"}, {"frequency_cm-1": 306, "symmetry": "Ag", "relative_intensity": null, "raman_active": true, "kinetic_energy": "O 84%"}, {"frequency_cm-1": 328, "symmetry": "Au", "relative_intensity": 3, "raman_active": false, "kinetic_energy": "O 89%", "motion": "bends HSeO₃ groups"}, {"frequency_cm-1": 333, "symmetry": "Ag", "relative_intensity": null, "raman_active": true, "kinetic_energy": "O 84%", "motion": "bends HSeO₃ groups"}, {"frequency_cm-1": 359, "symmetry": "Ag", "relative_intensity": null, "raman_active": true, "kinetic_energy": "O 88%", "motion": "bends HSeO₃ groups"}, {"frequency_cm-1": 366, "symmetry": "Au", "relative_intensity": 0, "raman_active": false, "kinetic_energy": "O 90%", "motion": "bends HSeO₃ groups"}, {"frequency_cm-1": 389, "symmetry": "Au", "relative_intensity": 0, "raman_active": false, "kinetic_energy": "O 89%", "motion": "bends HSeO₃ groups"}, {"frequency_cm-1": 405, "symmetry": "Ag", "relative_intensity": null, "raman_active": true, "kinetic_energy": "O 88%", "motion": "bends HSeO₃ groups"}, {"frequency_cm-1": 421, "symmetry": "Ag", "relative_intensity": null, "raman_active": true, "kinetic_energy": "O 89%", "motion": "bends HSeO₃ groups"}, {"frequency_cm-1": 425, "symmetry": "Au", "relative_intensity": 5, "raman_active": false, "kinetic_energy": "O 74%, Se 17%", "motion": "bends HSeO₃ groups"}, {"frequency_cm-1": 435, "symmetry": "Ag", "relative_intensity": null, "raman_active": true, "kinetic_energy": "O 84%", "motion": "bends HSeO₃ groups"}, {"frequency_cm-1": 437, "symmetry": "Au", "relative_intensity": 0, "raman_active": false, "kinetic_energy": "O 90%", "motion": "bends HSeO₃ groups"}, {"frequency_cm-1": 460, "symmetry": "Au", "relative_intensity": 4, "raman_active": false, "kinetic_energy": "O 78%, Se 20%", "motion": "bends HSeO₃ groups"}, {"frequency_cm-1": 467, "symmetry": "Ag", "relative_intensity": null, "raman_active": true, "kinetic_energy": "O 80%, Se 18%", "motion": "bends HSeO₃ groups"}, {"frequency_cm-1": 590, "symmetry": "Au", "relative_intensity": 2, "raman_active": false, "kinetic_energy": "H 86%", "motion": "turns H₂O groups"}, {"frequency_cm-1": 605, "symmetry": "Ag", "relative_intensity": null, "raman_active": true, "kinetic_energy": "O 50%, H 41%"}, {"frequency_cm-1": 617, "symmetry": "Ag", "relative_intensity": null, "raman_active": true, "kinetic_energy": "O 51%, H 39%", "motion": "stretches Se–O"}, {"frequency_cm-1": 621, "symmetry": "Au", "relative_intensity": 8, "raman_active": false, "kinetic_energy": "O 78%, Se 16%", "motion": "stretches Se–O"}, {"frequency_cm-1": 635, "symmetry": "Ag", "relative_intensity": null, "raman_active": true, "kinetic_energy": "O 65%, H 22%", "motion": "stretches Se–O"}, {"frequency_cm-1": 643, "symmetry": "Au", "relative_intensity": 6, "raman_active": false, "kinetic_energy": "O 75%, Se 16%", "motion": "stretches Se–O"}, {"frequency_cm-1": 676, "symmetry": "Au", "relative_intensity": 0, "raman_active": false, "kinetic_energy": "H 94%", "motion": "turns H₂O groups"}, {"frequency_cm-1": 691, "symmetry": "Ag", "relative_intensity": null, "raman_active": true, "kinetic_energy": "H 94%", "motion": "turns H₂O groups"}, {"frequency_cm-1": 734, "symmetry": "Au", "relative_intensity": 15, "raman_active": false, "kinetic_energy": "O 74%, Se 16%", "motion": "stretches Se–O antisymmetrically"}, {"frequency_cm-1": 737, "symmetry": "Ag", "relative_intensity": null, "raman_active": true, "kinetic_energy": "O 75%, Se 19%", "motion": "stretches Se–O antisymmetrically"}, {"frequency_cm-1": 762, "symmetry": "Ag", "relative_intensity": null, "raman_active": true, "kinetic_energy": "H 91%", "motion": "turns H₂O groups"}, {"frequency_cm-1": 775, "symmetry": "Au", "relative_intensity": 13, "raman_active": false, "kinetic_energy": "O 70%, H 16%", "motion": "stretches Se–O antisymmetrically"}, {"frequency_cm-1": 786, "symmetry": "Au", "relative_intensity": 7, "raman_active": false, "kinetic_energy": "H 69%, O 26%", "motion": "turns H₂O groups"}, {"frequency_cm-1": 795, "symmetry": "Ag", "relative_intensity": null, "raman_active": true, "kinetic_energy": "O 84%", "motion": "stretches Se–O"}, {"frequency_cm-1": 812, "symmetry": "Ag", "relative_intensity": null, "raman_active": true, "kinetic_energy": "O 81%, Se 15%", "motion": "stretches Se–O"}, {"frequency_cm-1": 826, "symmetry": "Au", "relative_intensity": 6, "raman_active": false, "kinetic_energy": "O 80%", "motion": "stretches Se–O symmetrically"}, {"frequency_cm-1": 853, "symmetry": "Ag", "relative_intensity": null, "raman_active": true, "kinetic_energy": "H 74%, O 24%"}, {"frequency_cm-1": 855, "symmetry": "Au", "relative_intensity": 8, "raman_active": false, "kinetic_energy": "H 71%, O 26%", "motion": "bends HSeO₃ groups"}, {"frequency_cm-1": 865, "symmetry": "Au", "relative_intensity": 2, "raman_active": false, "kinetic_energy": "O 72%, H 19%", "motion": "stretches Se–O symmetrically"}, {"frequency_cm-1": 881, "symmetry": "Ag", "relative_intensity": null, "raman_active": true, "kinetic_energy": "O 72%, H 19%", "motion": "stretches Se–O symmetrically"}, {"frequency_cm-1": 1124, "symmetry": "Au", "relative_intensity": 3, "raman_active": false, "kinetic_energy": "H 97%", "motion": "bends HSeO₃ groups"}, {"frequency_cm-1": 1130, "symmetry": "Ag", "relative_intensity": null, "raman_active": true, "kinetic_energy": "H 97%", "motion": "bends HSeO₃ groups"}, {"frequency_cm-1": 1211, "symmetry": "Au", "relative_intensity": 2, "raman_active": false, "kinetic_energy": "H 94%", "motion": "bends HSeO₃ groups"}, {"frequency_cm-1": 1246, "symmetry": "Ag", "relative_intensity": null, "raman_active": true, "kinetic_energy": "H 94%", "motion": "bends HSeO₃ groups"}, {"frequency_cm-1": 1329, "symmetry": "Au", "relative_intensity": 4, "raman_active": false, "kinetic_energy": "H 95%", "motion": "bends HSeO₃ groups"}, {"frequency_cm-1": 1338, "symmetry": "Ag", "relative_intensity": null, "raman_active": true, "kinetic_energy": "H 94%", "motion": "bends HSeO₃ groups"}, {"frequency_cm-1": 1694, "symmetry": "Au", "relative_intensity": 4, "raman_active": false, "kinetic_energy": "H 94%", "motion": "bends H₂O groups"}, {"frequency_cm-1": 1697, "symmetry": "Ag", "relative_intensity": null, "raman_active": true, "kinetic_energy": "H 94%", "motion": "bends H₂O groups"}, {"frequency_cm-1": 2449, "symmetry": "Au", "relative_intensity": 100, "raman_active": false, "kinetic_energy": "H 93%", "motion": "stretches O–H"}, {"frequency_cm-1": 2471, "symmetry": "Ag", "relative_intensity": null, "raman_active": true, "kinetic_energy": "H 93%", "motion": "stretches O–H"}, {"frequency_cm-1": 2950, "symmetry": "Ag", "relative_intensity": null, "raman_active": true, "kinetic_energy": "H 93%", "motion": "stretches O–H"}, {"frequency_cm-1": 2998, "symmetry": "Au", "relative_intensity": 68, "raman_active": false, "kinetic_energy": "H 93%", "motion": "stretches O–H"}, {"frequency_cm-1": 3368, "symmetry": "Au", "relative_intensity": 32, "raman_active": false, "kinetic_energy": "H 94%", "motion": "stretches O–H"}, {"frequency_cm-1": 3371, "symmetry": "Ag", "relative_intensity": null, "raman_active": true, "kinetic_energy": "H 94%", "motion": "stretches O–H"}, {"frequency_cm-1": 3466, "symmetry": "Ag", "relative_intensity": null, "raman_active": true, "kinetic_energy": "H 94%", "motion": "stretches O–H"}, {"frequency_cm-1": 3472, "symmetry": "Au", "relative_intensity": 33, "raman_active": false, "kinetic_energy": "H 94%", "motion": "stretches O–H"}]}, "ground_state": {"method": "r²SCAN", "program": "dft", "energy_above_hull_meV_per_atom": 0, "magnetic_order": "none"}, "notes_on_the_results": {"notes": ["The Born charges, as means over directions and each element's atoms, are 2.59 for Ca, 0.67 for H, 2.58 for Se and −1.49 for O. A line's dipole needn't follow from the mean Born charges, since their principal values run from 0.13 to 1.91 for H, from 1.48 to 3.36 for Se and from −2.63 to −0.71 for O.", "A proton lies in a short hydrogen bond, which harmonic vibrations describe poorly."]}, "run_times": {"this_property": ["r²SCAN DFPT Γ-point phonons, permittivity and Born charges with their ground state (28 atoms, 36 k-points, further k-points of its own for the field's response): 1.7 min on 16 vCPUs (Intel Xeon)."]}}